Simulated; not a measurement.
{"material": "amorphous In₇₉Si₂₁ oxide", "family": "amorphous oxide semiconductors", "design": {"base": "In", "second": "Si", "second_percent": 21, "third": null, "third_percent": 0, "fourth": null, "fourth_percent": 0}, "nominal_atomic_percent": {"In": 30.33, "O": 61.61, "Si": 8.06}, "method": "The learned potential PET-MAD-S 1.6 cooled 6 melts of about 99 atoms (starting temperature 3400 to 3900 K) at 76 to 87 K/ps, with its pressure corrected to DFT's, to 45% of their starting temperature, and then to 300 K in a few ps. r²SCAN+rVV10 then relaxed each glass's atoms and volume at 0 K. Springs kept the hot anions from pairing. So fast a quench leaves more disorder than a real glass has, and the composition may really crystallise or unmix. VASP then calculated the cells in r²SCAN+rVV10 at one k-point, without spin. A cell counts as relaxed if no force is over 0.15 eV/Å. A learned potential proposes how the ions follow a strain or a field, and directions in which it slides are pinned. That can leave one cell's modulus a fifth too high. The moduli are Voigt's averages, an upper bound. Neighbours are counted within 1.32 times the cation's usual distance to its three nearest anions, and their means are over the cations. The mean bond length averages each kind of bond's median. The formation energy is from the elements' crystals and molecules, whose runs had their own cutoff and k-meshes, with no correction. The electrons' responses are plain r²SCAN's. ε∞ is from our DFT code, by perturbation theory on a 3×3×3 mesh, with the cells as VASP had relaxed them. The ions' part of κ is VASP's, with Born charges from a finite field at one k-point. The spectrum is VASP's, of independent electrons on a 3×3×3 mesh, with the empty bands raised by HSE06's shift. Tauc's line is fitted where α is 30,000 to 200,000 per cm, and no gap is given where it ends well below the cells' lowest transitions. The index is at 633 nm, from our DFT code's ε∞, with that spectrum's dispersion.", "check_against_measurements": {"summary": "Against measurements on dense films and bulk glasses of oxides and oxynitrides, this method's mean error, and its root-mean-square error in a change, were: density 1% low and 5% (45 cases); Young's modulus 18% low and 21% (29 cases); index 1% high and 3% (34 cases); dielectric constant κ 3% low and 37% (76 cases); Tauc gap 13% low and 23% (31 cases, and 1 with no value). Over amorphous materials of all sorts, they were 1% high and 2% for 50 bond lengths, and 1% high and 13% for 53 coordination numbers. No formation energy or thermal conductivity was compared. Those cases had ε∞ from VASP's finite field at one k-point, so the index and κ with our DFT code's ε∞ haven't been compared with measurements.", "properties": {"density": {"bar": "met", "least_change_taken_as_resolved": "12%"}, "Young's modulus": {"bar": "missed, with an error in a change of 21% (23% among films), against a bar of 11% and 64% for predicting no change", "least_change_taken_as_resolved": "26%"}, "refractive index": {"bar": "missed, with an error in a change of 4.1% among films, against a bar of 3.5% and 19% for predicting no change", "least_change_taken_as_resolved": "7%"}, "dielectric constant κ": {"bar": "missed, with an error in a change of 37% (45% among films), against a bar of 15% and 90% for predicting no change", "least_change_taken_as_resolved": "57%"}, "mean bond length": {"bar": "missed, with an error in a change of 2.7% among films, against a bar of 2% and 22% for predicting no change", "least_change_taken_as_resolved": "4%"}, "mean coordination number": {"bar": "missed, with an error in a change of 13% (15% among films), against a bar of 10% and 69% for predicting no change", "least_change_taken_as_resolved": "17%"}}}, "density_g_per_cm3": {"mean": 5.964, "standard_error": 0.029, "cells": 6}, "youngs_modulus_gpa": {"mean": 96.108, "standard_error": 2.773, "cells": 5}, "refractive_index": {"mean": 2.026, "standard_error": 0.011, "cells": 4}, "static_dielectric_constant": {"mean": 14.014, "standard_error": 0.489, "cells": 4}, "mean_coordination": {"mean": 5.303, "standard_error": 0.028, "cells": 6}, "mean_bond_length_angstrom": {"mean": 2.075, "standard_error": 0.004, "cells": 6}, "formation_energy_ev_per_atom": {"mean": -2.054, "standard_error": 0.003, "cells": 6}, "reuss_lower_bound_on_youngs_modulus_gpa": 88.134, "neighbours": {"In": {"O": {"number": 5.639, "median_distance_angstrom": 2.159}}, "O": {"In": {"number": 2.773, "median_distance_angstrom": 2.159}, "Si": {"number": 0.53, "median_distance_angstrom": 1.637}}, "Si": {"O": {"number": 4.042, "median_distance_angstrom": 1.637}}}, "notes_on_the_results": {"remarks": ["Cell 6 gave no elastic constants. They came out unstable, which this method's noise can cause.", "HSE06's highest filled and lowest empty levels at Γ, which may be a defect's, lie 2.70, 2.61, 2.19, 2.34 eV apart in the cells. It puts the six levels on each side of the gap 1.10 eV further apart, on average, than r²SCAN does.", "No Tauc gap is given, since the fitted line ends below the cells' lowest transitions.", "The cells' own indices are 2.014, 2.009, 2.056, 2.022, and those cells' mean density is 5.964 g/cm³."]}, "run_times": ["r²SCAN response to a field in our DFT code, 4 runs (99 atoms): 28 to 33 s each on one H100."]}